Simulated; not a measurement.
{"formula": "Ca2AuGeSi2", "space_group": "Fmmm", "property": "electric field gradients and quadrupole couplings", "method": {"name": "r²SCAN", "program": "dft", "known_error": "These runs use's own PAW data, which differ from the ground state's."}, "notes": ["The gradients are for atoms at rest. Vzz is the tensor's principal value of largest size. A coupling is the size of eQVzz/h, for the isotope's tabulated quadrupole moment Q (Stone, IAEA, INDC(NDS)-0833, 2021). A site's number counts its element's sites in the structure's order.", "Spin–orbit coupling is left out, which can move the gradients at and beside Au. In our tests it moved some heavy elements' by next to nothing, and Bi's in Bi₂Se₃ by over half."], "caution": "Some of these results are doubtful; see the notes after them.", "values": {"sites": {"Ca1": {"Vzz_1e21_V_per_m2": 0.28, "asymmetry": 0.17, "isotope": "43Ca", "quadrupole_coupling_size_MHz": 0.275, "highest_NQR_line_MHz": 0.059}, "Ca2": {"Vzz_1e21_V_per_m2": -0.3, "asymmetry": 0.75, "isotope": "43Ca", "quadrupole_coupling_size_MHz": 0.3, "highest_NQR_line_MHz": 0.06}, "Au": {"Vzz_1e21_V_per_m2": 33.7, "asymmetry": 0.35, "Vzz_axis": "along b", "isotope": "197Au", "quadrupole_coupling_size_MHz": 445, "highest_NQR_line_MHz": 227}, "Ge": {"Vzz_1e21_V_per_m2": 3.94, "asymmetry": 0.58, "isotope": "73Ge", "quadrupole_coupling_size_MHz": 18.7, "highest_NQR_line_MHz": 3.02}, "Si": {"Vzz_1e21_V_per_m2": 1.69, "asymmetry": 0.74}}}, "structure": {"cell": {"a": 8.305, "b": 8.708, "c": 14.371}, "sites": [["Ca", "8f", 0.25, 0.25, 0.25], ["Ca", "8h", 0, 0.2476, 0], ["Au", "8i", 0, 0, 0.3378], ["Ge", "8i", 0, 0, 0.1631], ["Si", "16n", 0.2513, 0, 0.4195]], "relaxed_in": "r²SCAN", "starting_structure": "a guess, made by putting other elements into a known structure and scaling its cell"}, "ground_state": {"method": "r²SCAN", "program": "dft", "energy_above_hull_meV_per_atom": 0, "magnetic_order": "none"}, "notes_on_the_results": {"notes": ["By Löwdin's projections in the DFT code, Au's d orbitals hold 9.58 electrons, and dxy + dx²−y² − (dxz + dyz)/2 − dz² is −0.09, with z along the axis of Vzz. These counts move charge from anions to cations, so they compare only between sites with like neighbours, and to about 0.03 electron. A positive imbalance makes Vzz more positive, but uneven p orbitals, which aren't counted, often outweigh it.", "The gradient at Au is less sure than the known error says. Those of linear gold(I) were 11 to 38% too small, and those of square-planar gold(III) up to 1.9 mm/s off, most of all where the measured one is near zero.", "At Ca1, Ca2, Ge and Si, a coarser mesh of k-points may change the gradient by up to a quarter, or by 0.04 × 10²¹ V/m² where it is small."]}, "run_times": {"this_property": ["r²SCAN single point with electric field gradients (12 atoms, 864 k-points): 49 s on 4 vCPUs (Intel Xeon).", "r²SCAN single point with electric field gradients on a coarser k-mesh as a check (12 atoms, 360 k-points): 46 s on 4 vCPUs (Intel Xeon).", "r²SCAN single point (12 atoms, 360 k-points): 10 s on 16 vCPUs (AMD EPYC).", "Together these used 9.0 vCPU-minutes."]}}